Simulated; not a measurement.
{"formula": "In2GeSe", "space_group": "I-42d", "property": "point defect", "of": {"defect": "Fe on In's site"}, "method": {"name": "HSE06 supercell at one k-point, with the atoms held where r²SCAN+rVV10 left them after a search in PBEsol, and corrected for its size", "program": "VASP 6.6.1, with our DFT code for the band gap and the permittivities, our DFT code for the step to the valence-band top, and pydefect 0.10.1 for the correction", "known_error": "Twelve levels of V to Ni in five semiconductors, none an oxide or halide, lay 0.2 eV too near the valence band on average and up to 0.75. Any check of this hybrid's levels against measurement, here or in the notes, used r²SCAN's step from the supercell's highest filled level to the valence-band top. None was repeated with the hybrid's own step, which is used here. That step is calculated in our DFT code, and is taken to be the same in VASP."}, "notes": ["Where Fe has a partly filled d or f shell, its levels are less sure, since its structures and spins come from semilocal functionals, and a hybrid too can misplace such a shell.", "Only the nearest neighbours are listed, so longer bonds may be left out."], "caution": "Some of these results are doubtful; see the notes after them.", "structure": {"cell": {"a": 6.122, "c": 12.458}, "sites": [["In", "8d", 0.2283, 0.25, 0.125], ["Ge", "4a", 0, 0, 0], ["Se", "4b", 0, 0, 0.5]], "relaxed_in": "r²SCAN+rVV10", "starting_structure": "a calculated one from the Alexandria database"}, "values": {"host_band_gap_eV": 0.49, "stable_charges": [0, -1], "transition_levels": [{"charges": "0/-1", "above_valence_band_eV": 0.43, "below_conduction_band_eV": 0.06}]}, "ground_state": {"method": "r²SCAN+rVV10", "program": "our DFT code", "energy_above_hull_meV_per_atom": 15, "magnetic_order": "none"}, "notes_on_the_results": {"notes": ["Charges from +3 to −3 were calculated, in a supercell of 48 atoms whose images lie 11.5 Å apart. There, at one mean-value k-point, away from Γ, VASP relaxed 36 defect structures with PBEsol, and then, with r²SCAN+rVV10, the best at each charge that the defect held. A relaxation stops, often at its first step in the second functional, once it is predicted to gain under 4 meV more in the first or 8 meV in the second, and that gain is counted. One that runs out of steps may have up to 50 meV left. The size correction (after Kumagai and Oba) uses a static permittivity of 15.5 to 17.1 by axis, from our DFT code's perturbation theory with r²SCAN. That functional gives this crystal a direct gap of only 0.24 eV, so the permittivity is a rough one, from a coarse k-mesh that avoids the points of high symmetry.", "VASP then ran HSE06 on three of the defect's structures and on the perfect cell, with the atoms held. Those are the states that were stable in r²SCAN or might become so, with any other spin that lay lowest in PBEsol but that neither of the two could hold, and the hybrid hasn't tested any other charge. The valence-band top is the perfect cell's highest level, moved by HSE06's own step from its k-point to the true top, and the gap of 0.5 eV is HSE06's by our DFT code. The step from the perfect cell's highest filled level to the valence-band top is 0.14 eV, by two HSE06 runs in our DFT code on r²SCAN+rVV10's structures: the perfect supercell at its one k-point, and the crystal's own cell on a k-mesh. Having only one k-point shifts that level, usually downwards through the exact exchange, and counting the step from it cancels that error.", "As the Fermi level rises through the gap, the defect's charge goes from 0 to −1. (0/−1) lies 0.43 eV above the valence-band top and 0.06 eV below the conduction-band bottom. No positive state was found to be stable in the gap.", "Counting from the valence-band top, the study from r²SCAN+rVV10's energies, in the same gap, has no level in the gap.", "At a charge of −1, with four unpaired electrons and 93% of the atoms' spin on one Fe, it has 2 Ge at 2.44 Å and 2 Se at 2.48 Å, where In had 2 Ge at 2.59 Å and 2 Se at 2.74 Å, and lies 0.3 Å off the site. At a charge of 0, with five unpaired electrons and 85% of the atoms' spin on one Fe, it has 2 Ge at 2.42 Å and 2 Se at 2.46 Å, where In had 2 Ge at 2.59 Å and 2 Se at 2.74 Å, and lies 0.3 Å off the site.", "In HSE06 some of the charge is in a band at a charge of +3, so that state is left out.", "The level (0/−1) lies so near the conduction-band bottom that the charge −1 may not be stable.", "The remaining notes are on the crystal's structure and ground state.", "In r²SCAN+rVV10, a gap as narrow as this crystal's is often half the real one, or less."]}, "run_times": {"this_property": ["Our DFT code, r²SCAN single point, 2 runs (8 atoms): 6 s (36 k-points) and 12 s (200 k-points) on 4 vCPUs (AMD EPYC).", "Our DFT code, r²SCAN single point with band energies, 4 runs (8 atoms): from 7 s (75 k-points, bands at 4 k-points) to 19 s (5×5×5 k-mesh, bands at 70 k-points) on 4 vCPUs, summing to 47 s.", "Our DFT code, HSE06 single point with band energies, 2 runs (8 atoms, 75 k-points): 56 s (bands at 1 k-point) and 68 s (bands at 3 k-points) on 16 vCPUs (AMD EPYC).", "Our DFT code, r²SCAN DFPT permittivity and Born charges with their ground state (8 atoms, 32 k-points): 7.5 min on 4 vCPUs (Intel Xeon 6975P-C).", "Our DFT code, r²SCAN DFPT Γ-point phonons with their ground state (8 atoms, 32 k-points): 12 min on 4 vCPUs (Intel Xeon 6975P-C).", "pydefect, finite-size charge corrections, 41 runs: 2 to 3 s each on 4 vCPUs, summing to 90 s.", "Our DFT code, HSE06 single point of the perfect supercell for the step to the valence-band top (48 atoms, 1 k-point): 14 s on 16 vCPUs (Intel Xeon).", "Our DFT code, HSE06 single point with band edges for the step to the valence-band top (8 atoms, 100 k-points): 40 s on 16 vCPUs (Intel Xeon).", "Its runs, timed or not, include those on the perfect crystal, and the semilocal search for the defect's structures."]}}